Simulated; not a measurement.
{"formula": "Ba6Ga5N", "space_group": "R-3c", "property": "surface energy and work function", "of": {"face": "(1 0 -1 1)", "terminations": ["Ga, with Ga at 1.00 Å, Ba at 1.08 Å, BaGa (out of Ba2Ga) at 1.32 Å and Ba at 1.62 Å beneath it as cut", "Ba (out of Ba2Ga), with Ba at 0.83 Å and N at 1.76 Å beneath it as cut"]}, "method": {"name": "r²SCAN on a slab", "program": "dft", "known_error": "In our r²SCAN tests, work functions were 0.2 eV too low on average and up to 0.7 (37 faces of 16 crystals), and five elements' mean surface energies within 21% of measurement; compounds' are untested."}, "notes": ["The surface stress is rough: in our test on one face of a metal, it went from 0.8 to 1.9 N/m with the mesh and the thickness.", "The cut isn't flat, but goes round some atoms.", "The cut breaks 14.3 Ba–Ga (3.47 to 3.63 Å) and 0.9 Ba–N (2.73 Å) bonds per nm², for the two new faces together.", "The slab's two sides differ, so its energy and stress are their means, and any pair of numbers is in the order of the terminations.", "The slab is bare and stoichiometric. A learned potential (PET-OMat) chose its cut and starting positions, from which r²SCAN relaxed it, with its middle held. A reconstruction may have been missed, and no other thickness was tried."], "structure": {"cell": {"a": 7.904, "c": 41.942}, "sites": [["Ba", "36f", 0.0082, 0.4426, 0.2025], ["Ga", "12c", 0, 0, 0.1983], ["Ga", "18e", 0.8002, 0, 0.25], ["N", "6b", 0, 0, 0]], "relaxed_in": "r²SCAN", "starting_structure": "a calculated one from the Materials Project", "slab": {"atoms": 48, "thickness_A": 13.5, "surface_cell": {"a": 7.9, "b": 14.71, "gamma": 105.6}}}, "values": {"mean_surface_energy_J_per_m2": 0.63, "work_function_eV": [2.52, 2.39], "mean_tensile_surface_stress_averaged_over_directions_N_per_m": 0.4, "outer_atoms_move_out_from_slab_middle_A": [{"Ga": -0.26}, {"Ba": -0.2}]}, "ground_state": {"method": "r²SCAN", "program": "dft", "energy_above_hull_meV_per_atom": 0, "magnetic_order": "none"}, "notes_on_the_results": {"notes": ["Another cut of this face gives 0.65 J/m², as the mean of its two sides.", "Another cut of this face gives 0.58 J/m²."]}, "run_times": {"this_property": ["The learned potential PET-OMat, first guess at the structure, which DFT may not use (24 atoms): 8 s on 4 vCPUs (AMD EPYC).", "The learned potential PET-OMat, screening and relaxations of candidate slabs, 3 runs (at most 112 atoms): from 79 s (1 face) to 6.0 min (12 faces) on 16 vCPUs, summing to 9.6 min.", "r²SCAN relaxation in a fixed cell, 5 runs (cell with vacuum): from 47 s (48 atoms, 15 k-points, 6 steps) to 6.6 min (96 atoms, 9 k-points, 17 steps) on 16 vCPUs, summing to 15 min.", "r²SCAN single point, 9 runs: from 61 s (48 atoms, 28 k-points, cell with vacuum) to 7.0 min (96 atoms, 16 k-points, cell with vacuum) on 16 vCPUs, summing to 24 min.", "Together these used 13 vCPU-hours.", "These runs were for 5 cuts of its faces together."]}}